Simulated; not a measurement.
{"formula": "SrPdPtSn2", "space_group": "P4/nmm", "property": "relaxed structure and formation energy", "method": {"name": "r²SCAN", "program": "our DFT code", "known_error": "On alloys and other crystals with few anions or none in our tests, it missed measured formation enthalpies by 0.05 eV per atom and volumes by 1.5% on average. Its competing phases and elements may have used any of our builds. Put on one zero, their energies agreed within 0.13 meV per atom in nine of ten, but about one magnetic run in fifty ended in another state."}, "notes": ["A learned potential took the relaxation's first steps, and DFT finished it. No distortion of lower symmetry was looked for, except any that an order of spins or orbitals brings, so the crystal may be unstable against one.", "The values with spin–orbit coupling rest on a further run, with no atom moved. All the others leave it out. In our tests on six compounds, our DFT code and VASP differed by 0.01 eV per atom on average in the coupling's effect on the formation energy.", "The hull is built from a list of measured and predicted phases of these elements, in the same method. Most of those were relaxed by a learned potential and then loosely by DFT, which in a few left the potential's cell as it was.", "In our tests the cohesive energies of 22 transition metals missed by 0.4 eV per atom on average, and a compound carries its elements' errors in proportion.", "The states at the Fermi level are averaged over about 0.1 eV.", "A label such as Sn1 counts that element's sites, in the structure's order.", "The formation energy is relative to fcc Sr (ferromagnetic in r²SCAN, unlike the real metal; the moments lower that metal by about 8 meV per Sr atom), fcc Pd (ferromagnetic in r²SCAN, unlike the real metal; the moments lower that metal by about 10 meV per Pd atom), fcc Pt and grey Sn.", "Our list of phases has no other structure of this formula, so none was compared.", "r²SCAN puts grey tin, the reference for Sn, about 0.1 eV per atom too far below white tin, the metal (against the real difference in Mehl et al., arXiv:2010.07168). So a metal's formation energy can be about 0.1 eV too high for each Sn atom, as our fit to measured intermetallics also finds, with a wide scatter. That changes its energy above the hull only where elemental Sn is a competing phase."], "structure": {"origin_choice": 2, "cell": {"a": 4.628, "c": 10.855}, "sites": [["Sr", "2c", 0.25, 0.25, 0.2429], ["Pd", "2c", 0.25, 0.25, 0.6313], ["Pt", "2a", 0.75, 0.25, 0], ["Sn", "2b", 0.75, 0.25, 0.5], ["Sn", "2c", 0.25, 0.25, 0.8766]], "relaxed_in": "r²SCAN", "before_relaxation": {"source": "a calculated one from the Open Quantum Materials Database", "space_group": "P4/nmm", "origin_choice": 2, "cell": {"a": 4.628, "c": 11.036}, "sites": [["Sr", "2c", 0.25, 0.25, 0.2436], ["Pd", "2c", 0.25, 0.25, 0.6344], ["Pt", "2a", 0.75, 0.25, 0], ["Sn", "2b", 0.75, 0.25, 0.5], ["Sn", "2c", 0.25, 0.25, 0.876]]}}, "values": {"formation_energy_eV_per_atom": -0.777, "energy_above_hull_meV_per_atom": 34, "cohesive_energy_eV_per_atom": 4.4, "band_gap_eV": 0.0, "states_at_fermi_level_per_eV_per_atom": 0.43, "unenhanced_sommerfeld_coefficient_mJ_per_K2_per_mol_of_atoms": 1.01, "density_g_per_cm3": 8.95, "volume_Å3_per_atom": 23.25, "magnetic_order": "none", "formation_energy_with_spin_orbit_eV_per_atom": -0.757, "band_gap_with_spin_orbit_eV": 0.0, "states_at_fermi_level_with_spin_orbit_per_eV_per_atom": 0.44, "dimensions_of_bonding": 3, "is_polar": false, "nearest_neighbours_Å": {"Pd–Sn": 2.66, "Pt–Sn": 2.67, "Sr–Pt": 3.51}, "neighbours": {"Sr": "4 Pt at 3.51 Å, 8 Sn (4 at 3.52 and 4 at 3.63 Å) and 4 Pd at 3.55 Å [1 more Sn at 3.98 Å]", "Pd": "5 Sn (1 at 2.66 and 4 at 2.72 Å) and 4 Sr at 3.55 Å", "Pt": "4 Sn at 2.67 Å, 4 Pt at 3.27 Å and 4 Sr at 3.51 Å", "Sn1": "4 Pd at 2.72 Å, 4 Sn at 3.27 Å and 4 Sr at 3.63 Å [distorted cuboctahedron]", "Sn2": "1 Pd at 2.66 Å, 4 Pt at 2.67 Å and 4 Sr at 3.52 Å [1 more Sr at 3.98 Å]"}, "lowest_mixture_of_other_formulas": [{"formula": "Sr2PdPt3Sn4", "space_group": "P-4m2", "share_of_atoms": 0.667, "formation_energy_eV_per_atom": -0.843, "structure_is_from": "Alexandria"}, {"formula": "SrPd2Sn2", "space_group": "P2_1/m", "share_of_atoms": 0.333, "formation_energy_eV_per_atom": -0.747, "structure_is_from": "OQMD"}], "energy_above_that_mixture_meV_per_atom": 34}, "notes_on_the_results": {"notes": ["No lower state came from starting with parallel or opposed spins."]}, "run_times": {"relaxation_and_ground_state": ["The learned potential PET-MAD, first guess at the structure, which DFT may not use (10 atoms): 12 s on 4 vCPUs (AMD EPYC).", "Our DFT code, r²SCAN single point, 8 runs: from 11 s (10 atoms, 128 k-points, light settings) to 38 s (20 atoms, 64 k-points, spin-polarised, light settings) on 4 vCPUs (AMD EPYC), summing to 2.5 min.", "Our DFT code, r²SCAN single point, 2 runs (20 atoms, 64 k-points, spin-polarised, light settings): 15 to 22 s each on 16 vCPUs (AMD EPYC).", "Our DFT code, r²SCAN relaxation, 2 runs (10 atoms): 12 s (192 k-points, 6 steps) and 14 s (384 k-points, 5 steps) on 16 vCPUs (AMD EPYC).", "Our DFT code, r²SCAN single point with band energies (10 atoms, 196 k-points, bands at 111 k-points): 11 s on 16 vCPUs (AMD EPYC).", "Our DFT code, r²SCAN single point with density of states (10 atoms, 147 k-points, 1,176-point k-mesh for the density of states): 9 s on 16 vCPUs (AMD EPYC).", "Our DFT code, r²SCAN+SOC single point with density of states (10 atoms, 147 k-points, 1,176-point k-mesh for the density of states): 37 s on 16 vCPUs (AMD EPYC).", "Together these used 43 vCPU-minutes."]}}